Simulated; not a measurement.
{"material": "amorphous SiO₂/largely crystalline HfO₂ with an oxide layer of 75% Ba and 25% Ti", "family": "dipole layers between amorphous silica and largely crystalline hafnia", "design": {"dopant": "Ba", "codopant": "Ti", "share": 25}, "added_cations_1e14_per_cm2": {"Ba": 5.44, "Ti": 1.81}, "method": "Learned potentials made this structure. NEP89 quenched the two films, and PET-MAD relaxed them, and then, with every mass set to 25 u, melted the middle of the stack at 5000 K, held it at 3200 K for 4.5 ps, cooled it to 1400 K in 9 ps and then to 100 K, and relaxed it. r²SCAN at 500 eV (PAW, Γ point, dipole correction) then relaxed it for up to 12 steps, towards 0.12 eV/Å. Atoms tagged 0 stayed where the potentials put them, and those tagged 2 moved as one body. The undoped stacks' and crystalline oxides' values were calculated beforehand in the DFT code, with the same PAW files. A threshold shift is the vacuum step of a blank, which is the same stack with a layer of HfO₂, less this stack's.", "check_against_measurements": "This method missed its check: for six elements, differences between mean shifts were 0.32 V off, where 0.25 was allowed and predicting no change gives 0.44. That supports a large change's direction, and not its size. The other quantities are unchecked. No measured shift was compared for Ba. Measured with Ti alone, in other stacks: about +0.25 V for 1 nm of its oxide (Maeng et al., Applied Physics Letters 96, 082905, 2010).", "limits": "There is no silicon channel, gate metal or fixed charge, and the layer was put at the interface by hand. The potentials have no explicit long-range electrostatics. PET-MAD's energies favour large dipoles more than r²SCAN's do, so it probably exaggerates differences between layers. The slab's free faces can set its gap. The melt's height is fixed by an assumed volume for each oxide, which the added thickness mostly repeats.", "note": "This is one small glass. Its step scatters from glass to glass by 0.6 to 1.2 V, depending on the layer, so only the mean of many is a prediction. A state's shares are as the DFT code divides it among the atoms, and another division would give other shares.", "zero_of_the_shifts": "The blank only adds HfO₂ to HfO₂, which should shift nothing, yet its vacuum step lies 0.26 ± 0.05 V from that of the stack with no layer, for an unknown cause. So the zero of these shifts is unsure by about that much, and those from the blank were mostly more negative than the measured ones.", "threshold_shift_of_all_cells_V": {"mean": -1.033, "standard_error": 0.081, "cells": 127, "mean_from_the_stack_with_no_layer": -0.768}, "r2SCAN": {"vacuum_step_hafnia_less_silica_eV": -0.716, "slab_gap_eV": 3.468, "highest_filled_state_shares": {"O": 0.94, "Si": 0.01, "Hf": 0.0, "Ba": 0.03, "Ti": 0.02}, "lowest_empty_state_shares": {"O": 0.2, "Si": 0.0, "Hf": 0.03, "Ba": 0.0, "Ti": 0.76}, "threshold_shift_V": -0.68, "largest_force_left_eV_per_angstrom": 0.111, "dopants": {"Ba": {"effective_coordination_number": 5.23, "oxygen_bond_angstrom": 2.709, "share_of_its_oxygens_on_Si": 0.54, "share_of_its_oxygens_on_Hf": 0.46}, "Ti": {"effective_coordination_number": 4.36, "oxygen_bond_angstrom": 1.869, "share_of_its_oxygens_on_Si": 0.11, "share_of_its_oxygens_on_Hf": 0.67}}, "Si_O_Si_bridges": 43, "oxygens_on_one_Si": 10, "O_O_bonds": 0}, "structure_from_the_learned_potentials": {"cell_angstrom": [10.5, 10.5, 30.0], "elements": "O O Si O Si O O O O O Si Si O O O O O O O Si O O Si O O O O O Si O O O O Si O Si O Si O O Si O O O Si O O O Si O Si Si Si Si Si O O O O O O O O O Si Si Si Si O Si O Si O O O Hf O O O O O O O Hf Hf O O O O O Hf Hf O O O O O O Hf Hf O O Hf O Hf O O Hf Hf O Hf Hf O O Hf O Hf O O Hf O O O O O O Hf O Hf O O Hf O O O Hf O Hf Hf O O Hf Hf O O O O Ba O Ba Ti Ba Ba Ba O O O O O Ba O Ti", "tags": "111011001000011111000100110010101011101010011011010000000011000001111111212212121112222111212211112111111221122112221222212122221122111211222112111111111111111111", "positions_angstrom": [[2.07, 3.635, 12.332], [10.219, 4.726, 9.769], [2.333, 0.439, 9.722], [2.556, 7.418, 8.964], [2.375, 2.055, 12.182], [4.57, 4.648, 16.572], [2.048, 0.667, 8.137], [3.734, 3.728, 6.203], [1.54, 9.567, 10.12], [0.396, 8.59, 7.919], [4.088, 7.032, 8.613], [5.14, 9.681, 7.084], [4.251, 5.845, 7.526], [4.025, 2.021, 12.042], [5.416, 10.429, 12.364], [8.543, 1.977, 14.458], [0.104, 7.42, 10.13], [0.766, 5.79, 11.942], [7.866, 5.01, 7.814], [4.957, 4.532, 6.888], [5.914, 10.472, 8.286], [8.218, 0.013, 9.54], [1.022, 4.642, 8.777], [4.654, 8.32, 7.824], [6.466, 8.909, 10.494], [4.046, 2.973, 20.221], [7.579, 8.41, 8.115], [7.849, 2.363, 8.554], [7.964, 3.516, 14.217], [9.134, 9.117, 6.042], [1.77, 1.201, 13.373], [1.551, 3.405, 7.865], [7.171, 4.236, 10.204], [1.189, 8.236, 9.267], [7.462, 8.915, 13.109], [10.143, 6.021, 10.784], [5.29, 5.548, 18.97], [7.139, 3.821, 8.634], [3.494, 5.828, 11.988], [9.204, 5.132, 5.671], [2.146, 5.025, 11.548], [6.347, 9.361, 6.009], [3.873, 10.435, 6.411], [2.217, 4.881, 9.898], [5.79, 4.783, 17.56], [7.524, 7.031, 5.928], [6.127, 5.609, 12.087], [1.756, 1.585, 10.711], [2.306, 0.413, 6.553], [3.91, 0.287, 10.103], [7.704, 5.474, 6.266], [7.001, 9.549, 9.109], [0.225, 5.644, 6.059], [2.143, 3.384, 6.323], [7.676, 8.526, 6.489], [5.615, 3.677, 8.104], [6.231, 4.824, 5.859], [2.024, 1.841, 5.82], [4.932, 6.629, 9.914], [8.837, 1.893, 11.172], [0.423, 7.21, 5.603], [0.58, 5.734, 7.652], [1.295, 9.807, 5.887], [1.266, 4.502, 5.494], [0.193, 8.676, 6.328], [4.89, 6.484, 11.506], [7.545, 4.991, 11.566], [7.854, 1.549, 10.005], [8.622, 6.182, 11.275], [6.238, 9.019, 12.121], [6.251, 1.564, 10.506], [4.932, 0.971, 11.196], [9.118, 6.896, 22.671], [9.132, 2.878, 18.59], [7.369, 9.649, 24.445], [5.621, 8.36, 24.065], [6.924, 5.907, 17.156], [2.123, 4.376, 22.481], [3.796, 0.21, 20.746], [3.873, 1.966, 24.504], [8.898, 4.235, 15.422], [7.341, 5.55, 20.753], [0.308, 2.982, 20.558], [9.125, 3.117, 24.069], [0.37, 0.532, 22.971], [5.627, 4.368, 22.484], [0.374, 1.966, 24.498], [2.007, 0.166, 18.765], [6.416, 3.611, 14.569], [7.386, 2.971, 20.576], [9.119, 8.361, 24.064], [9.088, 9.366, 20.313], [3.866, 9.65, 24.439], [7.37, 7.208, 24.492], [2.034, 2.736, 18.808], [0.413, 0.256, 20.814], [3.832, 5.519, 20.886], [7.347, 8.277, 20.571], [7.37, 5.777, 22.965], [7.383, 1.542, 19.06], [7.339, 0.265, 20.802], [6.25, 3.409, 18.345], [5.6, 9.47, 20.36], [9.108, 0.345, 18.952], [2.104, 9.369, 20.377], [3.868, 7.21, 24.491], [3.87, 4.405, 24.437], [2.148, 4.13, 20.347], [0.351, 1.526, 19.11], [0.366, 9.651, 24.436], [3.869, 5.779, 22.965], [7.399, 6.841, 19.105], [7.513, 1.38, 16.993], [7.375, 1.964, 24.506], [3.871, 0.532, 22.977], [0.372, 4.407, 24.432], [0.437, 6.73, 18.996], [5.624, 9.619, 22.486], [2.121, 6.898, 22.667], [5.625, 3.114, 24.072], [2.123, 1.646, 22.683], [3.755, 1.541, 16.889], [5.62, 6.892, 22.675], [0.33, 8.243, 20.41], [2.118, 9.622, 22.481], [9.123, 4.371, 22.482], [2.124, 3.118, 24.067], [5.624, 1.643, 22.69], [3.68, 1.407, 18.84], [0.59, 6.633, 16.962], [9.121, 1.647, 22.685], [7.372, 0.529, 22.978], [0.28, 1.677, 16.894], [9.16, 5.571, 18.916], [2.354, 7.917, 18.903], [2.12, 8.362, 24.06], [5.448, 7.976, 18.902], [5.664, 4.124, 20.414], [0.37, 5.781, 22.959], [7.375, 4.405, 24.44], [9.115, 9.622, 22.485], [9.14, 4.163, 20.339], [9.042, 2.465, 16.504], [0.371, 7.211, 24.487], [8.25, 4.187, 12.765], [0.441, 8.358, 14.714], [5.598, 0.502, 18.919], [5.686, 1.31, 15.147], [3.88, 8.19, 20.836], [2.143, 3.942, 16.475], [1.676, 7.287, 15.52], [9.716, 0.129, 12.582], [8.925, 6.928, 15.565], [1.929, 0.01, 15.722], [2.326, 5.811, 14.76], [0.421, 5.499, 20.789], [2.193, 5.46, 18.876], [8.972, 8.035, 18.615], [3.164, 8.243, 15.758], [4.789, 6.398, 14.788], [5.046, 7.87, 12.335], [3.854, 6.954, 19.488]]}, "structure_after_r2SCAN": {"cell_angstrom": [10.5, 10.5, 30.0], "elements": "O O Si O Si O O O O O Si Si O O O O O O O Si O O Si O O O O O Si O O O O Si O Si O Si O O Si O O O Si O O O Si O Si Si Si Si Si O O O O O O O O O Si Si Si Si O Si O Si O O O Hf O O O O O O O Hf Hf O O O O O Hf Hf O O O O O O Hf Hf O O Hf O Hf O O Hf Hf O Hf Hf O O Hf O Hf O O Hf O O O O O O Hf O Hf O O Hf O O O Hf O Hf Hf O O Hf Hf O O O O Ba O Ba Ti Ba Ba Ba O O O O O Ba O Ti", "tags": "111011001000011111000100110010101011101010011011010000000011000001111111212212121112222111212211112111111221122112221222212122221122111211222112111111111111111111", "positions_angstrom": [[2.038, 3.61, 12.325], [10.196, 4.71, 9.738], [2.323, 0.432, 9.714], [2.556, 7.418, 8.964], [2.332, 2.035, 12.148], [4.061, 4.18, 16.155], [2.048, 0.667, 8.137], [3.734, 3.728, 6.203], [1.548, 9.558, 10.122], [0.396, 8.59, 7.919], [4.088, 7.032, 8.613], [5.14, 9.681, 7.084], [4.251, 5.845, 7.526], [3.993, 2.01, 12.021], [5.375, 10.42, 12.333], [8.092, 1.882, 14.195], [0.106, 7.407, 10.109], [0.705, 5.761, 11.914], [7.866, 5.01, 7.814], [4.957, 4.532, 6.888], [5.914, 10.472, 8.286], [8.208, 0.008, 9.567], [1.022, 4.642, 8.777], [4.654, 8.32, 7.824], [6.431, 8.898, 10.478], [3.418, 2.688, 19.94], [7.579, 8.41, 8.115], [7.849, 2.363, 8.554], [7.738, 3.494, 14.064], [9.134, 9.117, 6.042], [1.752, 1.181, 13.351], [1.551, 3.405, 7.865], [7.121, 4.249, 10.192], [1.189, 8.236, 9.267], [7.358, 8.803, 13.089], [10.11, 6.013, 10.741], [4.555, 5.188, 18.6], [7.139, 3.821, 8.634], [3.452, 5.806, 11.981], [9.204, 5.132, 5.671], [2.091, 5.006, 11.555], [6.347, 9.361, 6.009], [3.873, 10.435, 6.411], [2.198, 4.87, 9.907], [5.184, 4.464, 17.237], [7.524, 7.031, 5.928], [6.11, 5.676, 12.065], [1.742, 1.593, 10.673], [2.306, 0.413, 6.553], [3.902, 0.288, 10.077], [7.704, 5.474, 6.266], [7.001, 9.549, 9.109], [0.225, 5.644, 6.059], [2.143, 3.384, 6.323], [7.676, 8.526, 6.489], [5.615, 3.677, 8.104], [6.231, 4.824, 5.859], [2.024, 1.841, 5.82], [4.918, 6.607, 9.907], [8.846, 1.911, 11.157], [0.423, 7.21, 5.603], [0.58, 5.734, 7.652], [1.295, 9.807, 5.887], [1.266, 4.502, 5.494], [0.193, 8.676, 6.328], [4.838, 6.486, 11.493], [7.508, 5.044, 11.52], [7.855, 1.556, 10.008], [8.582, 6.222, 11.191], [6.149, 8.988, 12.098], [6.246, 1.57, 10.508], [4.916, 0.973, 11.168], [8.468, 6.582, 22.358], [8.54, 2.58, 18.314], [6.718, 9.334, 24.131], [4.971, 8.046, 23.752], [6.259, 5.659, 16.861], [1.472, 4.062, 22.168], [3.158, -0.093, 20.454], [3.222, 1.652, 24.19], [8.668, 4.017, 15.349], [6.67, 5.243, 20.422], [-0.334, 2.67, 20.287], [8.474, 2.803, 23.756], [-0.28, 0.218, 22.657], [4.976, 4.054, 22.171], [-0.276, 1.652, 24.185], [1.404, -0.146, 18.47], [6.2, 3.785, 14.334], [6.746, 2.652, 20.272], [8.469, 8.046, 23.75], [8.436, 9.065, 19.999], [3.215, 9.336, 24.126], [6.719, 6.894, 24.178], [1.395, 2.424, 18.532], [-0.222, -0.066, 20.504], [3.173, 5.229, 20.567], [6.714, 7.961, 20.27], [6.72, 5.463, 22.652], [6.748, 1.232, 18.739], [6.704, -0.054, 20.491], [5.694, 3.13, 18.047], [4.974, 9.16, 20.06], [8.47, 0.049, 18.647], [1.464, 9.055, 20.076], [3.217, 6.896, 24.178], [3.22, 4.091, 24.123], [1.489, 3.83, 20.039], [-0.266, 1.211, 18.837], [-0.285, 9.337, 24.122], [3.218, 5.465, 22.652], [6.776, 6.552, 18.782], [6.9, 1.125, 16.673], [6.724, 1.65, 24.192], [3.22, 0.218, 22.664], [-0.278, 4.093, 24.119], [-0.193, 6.419, 18.684], [4.974, 9.304, 22.173], [1.47, 6.584, 22.354], [4.974, 2.8, 23.758], [1.473, 1.332, 22.369], [3.181, 1.348, 16.676], [4.97, 6.578, 22.361], [-0.326, 7.938, 20.069], [1.467, 9.308, 22.168], [8.472, 4.057, 22.168], [1.473, 2.804, 23.754], [4.973, 1.329, 22.376], [3.056, 1.127, 18.606], [-0.018, 6.432, 16.652], [8.47, 1.333, 22.372], [6.721, 0.215, 22.665], [-0.303, 1.3, 16.632], [8.525, 5.286, 18.621], [1.722, 7.589, 18.632], [1.469, 8.048, 23.747], [4.817, 7.653, 18.61], [5.042, 3.83, 20.101], [-0.281, 5.467, 22.646], [6.724, 4.09, 24.126], [8.464, 9.308, 22.171], [8.5, 3.852, 20.035], [8.506, 2.161, 16.27], [-0.28, 6.897, 24.174], [8.227, 4.243, 12.706], [0.002, 8.208, 14.444], [4.968, 0.193, 18.63], [5.034, 1.632, 14.897], [3.258, 7.897, 20.542], [1.501, 3.664, 16.148], [1.148, 7.053, 15.279], [9.482, 0.038, 12.619], [8.353, 6.899, 15.294], [1.521, -0.259, 15.579], [1.869, 5.607, 14.528], [-0.22, 5.191, 20.48], [1.492, 5.116, 18.529], [8.293, 7.766, 18.259], [2.635, 7.954, 15.669], [4.32, 6.242, 14.69], [4.914, 7.89, 12.295], [3.231, 6.657, 19.196]]}, "run_times": ["melt and quench of 2 cells with the learned potential PET-MAD, 64 runs (162 atoms): 2,388 to 5,431 s each on 4 vCPUs (AMD EPYC, Intel Xeon).", "r²SCAN relaxation, 127 runs (162 atoms): 102 to 823 s each on 16 vCPUs (AMD EPYC, Intel Xeon).", "HSE06 single point, 4 runs (162 atoms): 502 to 1,070 s each on 16 vCPUs (AMD EPYC, Intel Xeon)."]}